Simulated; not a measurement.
{"material": "ZrRu₂ on InAs(001)", "family": "metallic compounds on III–V and II–VI semiconductors", "design": {"semiconductor": "InAs", "face": "(001)", "contact": "ZrRu2"}, "name": "ZrRu₂ on InAs(001)", "semiconductor": "InAs", "semiconductor_face": "(001)", "contact": "ZrRu2", "contact_structure": "relaxed from COD 1539261", "contact_space_group": "P6_3/mmc", "spin": "none, so any magnetic order is left out", "terminating_element": null, "segregated_element": null, "method": "Periodic cells of alternating semiconductor and contact, each with two interfaces and its own orientation of the contact, which takes the strain. The learned potential PET-MAD chose each cell's endings and arrangement. Our DFT code then relaxed all but the semiconductor's middle in r²SCAN (PAW, 480 eV). A barrier joins r²SCAN's Fermi level to the bulk's HSE06 band edges through the electrostatic potential in that middle, with spin–orbit coupling in the valence edge. It and the interface energy are means of the cell's two interfaces. The interface energy is against the bulk semiconductor and the strained contact, whose strain energy is the learned potential's, at the chemical potentials given, and against the pure element for any added atoms. A relaxation has settled once its forces are under 0.12 eV/Å and the next step promises under 0.03 eV, or once they are under 0.35 eV/Å and two steps have gained under 0.03 eV.", "check_against_measurements": {"summary": "This method failed its comparison with measurements on such contacts. Against 47 published barriers of cleanly laid contacts on III–V crystals, nearly all pure metals and two on an antimony-covered face, it was 0.30 eV off (root mean square), and 0.19 eV too low on average. The difference between two contacts on one crystal was 0.22 eV off, which is worse than the 0.17 eV of predicting none, though the difference between two semiconductors under one metal did beat that. These compounds, the ordered alloys and interface energies are unchecked. So these values are this method's, and aren't known to be a real contact's.", "properties": {}}, "notes": ["arsenic's chemical potential is against its layers as r²SCAN relaxed them, which lie much further apart than in grey arsenic", "every interface is clean and at 0 K; the search lets the outer 3 to 4 Å of each crystal mix, which for a reactive metal can take up most or all of the contact, as that may be only 11 Å thick", "the search is short and can miss the lowest arrangement, and the barriers have no image lowering or band bending", "the k-mesh is shifted to leave out the zone's centre, so states at a band's very edge aren't sampled; a negative barrier means that the Fermi level lies in the band, and its size is rough", "VASP supplied the band edges' small steps from the k-mesh to the true extrema, and the spin–orbit shift"], "caution": "Some of these results are doubtful; see the notes after them.", "electron_barrier_eV": -0.62, "hole_barrier_eV": 0.87, "hse06_band_gap_eV": 0.25, "interface_energy_J_per_m2": 0.49, "values_are": "means over the cells", "cells_without_a_result": 0, "barrier_standard_error_eV": 0.14, "barrier_standard_error_is": "from the 0.14 eV by which such a contact's cells usually scatter", "chemical_potentials_against_the_elements_eV": {"In": -0.39, "As": -0.39, "Zr": -0.61, "Ru": -0.3}, "cells": [{"contact_face": "(0001)", "contact_strains_percent": [0.8, -3.0], "area_angstrom2": 111.9, "formula": "As54In48Ru86Zr53", "electron_barrier_eV": -0.62, "hole_barrier_eV": 0.87, "interface_energy_J_per_m2": 0.49, "rough_electron_barriers_at_the_semiconductors_upper_and_lower_faces_from_the_field_in_its_middle_eV": [-0.73, -0.51], "depth_of_the_deepest_atom_whose_bonding_differs_from_the_bulks_angstrom": 4.6, "k_mesh": [4, 2, 1], "largest_force_eV_per_angstrom": 0.105, "relaxation_settled": true, "thickest_mixed_layer_angstrom": 1.7, "contact_atoms": 139, "contact_atoms_over_3.6_angstrom_from_the_semiconductors": 105, "structure_from_the_learned_potential": {"lattice_angstrom": [[-8.638, 0.0, 0.0], [-4.319, -12.957, 0.0], [-3.051, -0.206, 45.419]], "species": ["Ru", "Ru", "Ru", "Ru", "Ru", "Ru", "Ru", "Ru", "Ru", "Ru", "Ru", "Ru", "Ru", "Ru", "Ru", "Zr", "Zr", "Zr", "Zr", "Zr", "Ru", "Ru", "Ru", "Ru", "Ru", "Zr", "Zr", "Zr", "Zr", "As", "Zr", "As", "As", "As", "As", "As", "Ru", "In", "In", "Zr", "In", "In", "In", "In", "As", "As", "As", "As", "As", "As", "In", "In", "In", "In", "In", "In", "As", "As", "As", "As", "As", "As", "In", "In", "In", "In", "In", "In", "As", "As", "As", "As", "As", "As", "In", "In", "In", "In", "In", "In", "As", "As", "As", "As", "As", "As", "In", "In", "In", "In", "In", "In", "As", "As", "As", "As", "As", "As", "In", "In", "In", "In", "In", "In", "As", "As", "As", "As", "As", "As", "In", "In", "In", "In", "In", "In", "As", "As", "As", "As", "As", "In", "As", "In", "Zr", "Zr", "In", "In", "In", "In", "As", "As", "As", "As", "As", "As", "Zr", "Zr", "Zr", "Zr", "Zr", "Ru", "Ru", "Ru", "Ru", "Ru", "Zr", "Zr", "Zr", "Zr", "Zr", "Ru", "Ru", "Ru", "Ru", "Ru", "Ru", "Ru", "Ru", "Ru", "Ru", "Ru", "Ru", "Ru", "Ru", "Ru", "Zr", "Zr", "Zr", "Zr", "Zr", "Ru", "Ru", "Ru", "Ru", "Ru", "Zr", "Zr", "Zr", "Zr", "Zr", "Ru", "Ru", "Ru", "Ru", "Ru", "Ru", "Ru", "Ru", "Ru", "Ru", "Ru", "Ru", "Ru", "Ru", "Ru", "Zr", "Zr", "Zr", "Zr", "Zr", "Ru", "Ru", "Ru", "Ru", "Ru", "Zr", "Zr", "Zr", "Zr", "Zr", "Ru", "Ru", "Ru", "Ru", "Ru", "Ru", "Ru", "Ru", "Ru", "Ru", "Ru", "Ru", "Ru", "Ru", "Ru", "Zr", "Zr", "Zr", "Zr", "Zr", "Ru", "Ru", "Ru", "Ru", "Ru", "Zr", "Zr", "Zr", "Zr", "Zr"], "cartesian_positions_angstrom": [[-7.849, -12.483, -17.124], [-1.428, -3.463, -17.078], [-5.797, -3.397, -17.092], [-5.749, -0.846, -17.07], [-10.088, -8.638, -17.072], [-3.56, -4.716, -17.053], [-5.76, -8.558, -17.046], [-7.874, -2.122, -17.032], [-1.444, -0.813, -17.034], [-10.098, -6.006, -16.987], [-10.072, -11.197, -16.965], [-7.895, -7.294, -16.981], [-3.562, -9.865, -16.947], [-5.754, -11.181, -16.92], [-5.781, -5.986, -16.904], [-3.533, -2.267, -15.626], [-7.934, -9.829, -15.489], [-12.245, -12.57, -15.44], [-3.486, -7.145, -15.408], [-8.044, -4.681, -15.39], [-9.302, -12.571, -14.924], [-4.996, -4.532, -14.849], [-9.31, -2.111, -14.847], [-5.058, -9.743, -14.798], [-9.395, -7.398, -14.809], [-6.418, -7.184, -14.407], [-10.822, -10.016, -14.388], [-6.546, -12.424, -14.401], [-6.387, -2.022, -14.383], [-2.572, -1.808, -13.214], [-2.058, -4.457, -13.096], [-4.305, -11.326, -12.99], [-8.683, -11.16, -12.967], [-8.181, -3.381, -12.938], [-4.417, -5.87, -12.906], [-8.506, -6.194, -12.864], [-10.861, -12.711, -12.648], [-10.968, -7.657, -12.514], [-6.509, -9.607, -12.454], [-8.809, -0.913, -12.11], [-5.597, -2.094, -11.404], [-6.403, -6.291, -11.081], [-10.731, -10.62, -10.977], [-2.908, -2.209, -10.556], [-2.173, -4.666, -10.147], [-6.378, -12.712, -10.09], [-6.481, -8.667, -9.981], [-6.63, -0.041, -9.897], [-10.809, -8.305, -9.914], [-6.502, -4.076, -9.801], [-8.772, -4.314, -8.464], [-8.579, -12.976, -8.458], [-4.279, -4.411, -8.405], [-8.611, -8.606, -8.385], [-4.342, -8.665, -8.397], [-0.181, -0.038, -8.299], [-8.633, -6.451, -6.89], [-8.655, -2.209, -6.862], [-4.322, -6.53, -6.865], [-4.299, -2.183, -6.915], [-8.645, -10.804, -6.926], [-4.311, -10.8, -6.872], [-6.478, -10.797, -5.344], [-6.478, -6.478, -5.344], [-10.797, -10.797, -5.344], [-2.16, -6.478, -5.344], [-2.16, -2.16, -5.344], [-6.478, -2.16, -5.344], [-6.478, -8.638, -3.818], [-6.478, -4.319, -3.818], [-10.797, -8.638, -3.818], [-2.16, -4.319, -3.818], [-2.16, 0.0, -3.818], [-6.478, 0.0, -3.818], [0.0, 0.0, -2.29], [-4.319, -8.638, -2.29], [-4.319, 0.0, -2.29], [-8.638, -8.638, -2.29], [-8.638, -4.319, -2.29], [-4.319, -4.319, -2.29], [-4.319, -10.797, -0.764], [-4.319, -6.478, -0.764], [-8.638, -10.797, -0.764], [-8.638, -6.478, -0.764], [-8.638, -2.16, -0.764], [-4.319, -2.16, -0.764], [-6.478, -2.16, 0.764], [-10.797, -10.797, 0.764], [-2.16, -2.16, 0.764], [-6.478, -10.797, 0.764], [-6.478, -6.478, 0.764], [-10.797, -6.478, 0.764], [-6.478, 0.0, 2.29], [-10.797, -8.638, 2.29], [-2.16, 0.0, 2.29], [-6.478, -8.638, 2.29], [-6.478, -4.319, 2.29], [-2.16, -4.319, 2.29], [-4.319, -4.319, 3.818], [-4.319, 0.0, 3.818], [-8.638, -4.319, 3.818], [0.0, 0.0, 3.818], [-4.319, -8.638, 3.818], [-8.638, -8.638, 3.818], [-4.319, -2.16, 5.344], [-8.638, -10.797, 5.344], [-8.638, -2.16, 5.344], [-4.319, -10.797, 5.344], [-4.319, -6.478, 5.344], [-8.638, -6.478, 5.344], [-2.132, -6.448, 6.946], [-2.144, -2.101, 6.779], [-6.489, -6.64, 6.834], [-6.502, -2.18, 6.835], [-10.812, -10.644, 6.902], [-6.462, -10.809, 6.852], [-6.982, 0.021, 8.237], [-6.492, -4.43, 8.251], [-5.529, -12.938, 8.419], [-1.594, -4.158, 8.459], [-10.777, -8.589, 8.63], [-4.253, 0.02, 8.685], [-6.458, -8.66, 8.707], [-4.074, -4.416, 9.197], [-2.287, -1.974, 9.94], [-6.616, -10.938, 10.029], [-4.142, -8.615, 10.427], [-8.865, -8.703, 10.546], [-6.916, -4.524, 10.814], [-6.712, -0.162, 10.832], [-4.667, -2.289, 10.984], [-9.069, -6.137, 11.313], [-4.494, -5.986, 11.359], [-4.48, -11.326, 11.402], [-8.715, -11.732, 11.416], [-8.966, -2.039, 11.607], [-6.707, -7.439, 12.624], [-2.35, -4.751, 12.649], [-6.559, -12.856, 12.732], [-10.987, -10.146, 12.722], [-6.578, -2.356, 12.898], [-8.085, -9.884, 12.982], [-3.78, -7.697, 13.061], [-3.616, -2.326, 13.188], [-12.388, -12.927, 13.21], [-8.111, -4.725, 13.214], [-5.266, -10.08, 13.764], [-9.578, -7.461, 13.769], [-9.481, -12.687, 13.865], [-5.191, -4.944, 13.857], [-0.884, -2.36, 14.21], [-7.358, -11.385, 15.192], [-3.055, -6.217, 15.211], [-11.666, -11.411, 15.244], [-5.245, -7.526, 15.311], [-9.552, -10.071, 15.292], [-5.213, -2.32, 15.348], [-7.367, -6.205, 15.221], [-7.374, -8.768, 15.326], [-5.231, -12.664, 15.42], [-3.051, -8.837, 15.37], [-9.568, -4.944, 15.423], [-3.032, -1.007, 15.47], [-3.052, -3.652, 15.46], [-7.337, -1.047, 15.522], [-7.34, -3.621, 15.511], [-5.213, -10.102, 16.905], [-9.532, -7.503, 16.909], [-5.207, -4.94, 16.952], [-0.882, -2.326, 17.153], [-9.512, -12.658, 16.957], [-12.393, -12.636, 17.573], [-8.077, -10.101, 17.49], [-3.769, -7.497, 17.503], [-8.083, -4.98, 17.57], [-3.766, -2.324, 17.587], [-10.965, -10.091, 18.104], [-6.648, -7.51, 18.104], [-2.34, -4.954, 18.141], [-6.6, -2.325, 18.172], [-6.65, -12.65, 18.14], [-6.603, -10.086, 19.689], [-10.922, -7.51, 19.693], [-6.596, -4.926, 19.725], [-2.285, -2.319, 19.727], [-10.913, -12.669, 19.72], [-4.503, -11.357, 19.759], [-8.82, -8.788, 19.644], [-4.5, -6.193, 19.715], [-8.815, -3.616, 19.702], [-4.502, -1.002, 19.747], [-4.498, -8.822, 19.655], [-8.822, -6.25, 19.769], [-4.499, -3.652, 19.75], [-8.81, -1.037, 19.711], [-8.811, -11.414, 19.712], [-10.954, -10.081, 21.267], [-6.638, -7.52, 21.267], [-2.322, -4.916, 21.291], [-6.655, -2.321, 21.298], [-6.642, -12.686, 21.288], [-12.395, -12.682, 21.889], [-8.082, -10.074, 21.874], [-3.765, -7.523, 21.872], [-8.079, -4.912, 21.894], [-3.759, -2.322, 21.897], [-5.204, -10.089, 22.474], [-9.519, -7.517, 22.478], [-5.21, -4.916, 22.471], [-0.881, -2.325, 22.477], [-9.527, -12.677, 22.474], [-11.663, -11.368, 24.037], [-7.345, -8.784, 24.088], [-3.026, -6.191, 24.024], [-7.348, -3.607, 24.092], [-3.026, -1.001, 24.054], [-3.032, -8.827, 24.063], [-7.351, -6.243, 24.028], [-3.03, -3.648, 24.061], [-7.351, -1.048, 24.067], [-7.351, -11.415, 24.032], [-9.564, -10.088, 24.071], [-5.248, -7.505, 24.055], [-9.573, -4.916, 24.048], [-5.25, -2.316, 24.032], [-5.255, -12.679, 24.036], [-5.212, -10.092, 25.629], [-9.534, -7.491, 25.632], [-5.196, -4.931, 25.614], [-0.911, -2.318, 25.613], [-9.509, -12.67, 25.618], [-12.425, -12.67, 26.196], [-8.08, -10.095, 26.239], [-3.774, -7.485, 26.226], [-8.077, -4.937, 26.22], [-3.768, -2.327, 26.212], [-10.958, -10.089, 26.808], [-6.665, -7.499, 26.846], [-2.316, -4.939, 26.842], [-6.644, -2.318, 26.726], [-6.647, -12.659, 26.841]]}, "structure_relaxed_in_r2scan": {"lattice_angstrom": [[-8.638, 0.0, 0.0], [-4.319, -12.957, 0.0], [-3.047, -0.19, 45.417]], "species": ["Ru", "Ru", "Ru", "Ru", "Ru", "Ru", "Ru", "Ru", "Ru", "Ru", "Ru", "Ru", "Ru", "Ru", "Ru", "Zr", "Zr", "Zr", "Zr", "Zr", "Ru", "Ru", "Ru", "Ru", "Ru", "Zr", "Zr", "Zr", "Zr", "As", "Zr", "As", "As", "As", "As", "As", "Ru", "In", "In", "Zr", "In", "In", "In", "In", "As", "As", "As", "As", "As", "As", "In", "In", "In", "In", "In", "In", "As", "As", "As", "As", "As", "As", "In", "In", "In", "In", "In", "In", "As", "As", "As", "As", "As", "As", "In", "In", "In", "In", "In", "In", "As", "As", "As", "As", "As", "As", "In", "In", "In", "In", "In", "In", "As", "As", "As", "As", "As", "As", "In", "In", "In", "In", "In", "In", "As", "As", "As", "As", "As", "As", "In", "In", "In", "In", "In", "In", "As", "As", "As", "As", "As", "In", "As", "In", "Zr", "Zr", "In", "In", "In", "In", "As", "As", "As", "As", "As", "As", "Zr", "Zr", "Zr", "Zr", "Zr", "Ru", "Ru", "Ru", "Ru", "Ru", "Zr", "Zr", "Zr", "Zr", "Zr", "Ru", "Ru", "Ru", "Ru", "Ru", "Ru", "Ru", "Ru", "Ru", "Ru", "Ru", "Ru", "Ru", "Ru", "Ru", "Zr", "Zr", "Zr", "Zr", "Zr", "Ru", "Ru", "Ru", "Ru", "Ru", "Zr", "Zr", "Zr", "Zr", "Zr", "Ru", "Ru", "Ru", "Ru", "Ru", "Ru", "Ru", "Ru", "Ru", "Ru", "Ru", "Ru", "Ru", "Ru", "Ru", "Zr", "Zr", "Zr", "Zr", "Zr", "Ru", "Ru", "Ru", "Ru", "Ru", "Zr", "Zr", "Zr", "Zr", "Zr", "Ru", "Ru", "Ru", "Ru", "Ru", "Ru", "Ru", "Ru", "Ru", "Ru", "Ru", "Ru", "Ru", "Ru", "Ru", "Zr", "Zr", "Zr", "Zr", "Zr", "Ru", "Ru", "Ru", "Ru", "Ru", "Zr", "Zr", "Zr", "Zr", "Zr"], "cartesian_positions_angstrom": [[-7.83, -12.487, -17.132], [-1.43, -3.475, -17.066], [-5.78, -3.396, -17.122], [-5.758, -0.855, -17.09], [-10.083, -8.658, -17.089], [-3.541, -4.734, -17.051], [-5.745, -8.542, -17.064], [-7.866, -2.146, -17.006], [-1.437, -0.802, -17.06], [-10.089, -6.016, -16.993], [-10.062, -11.212, -16.958], [-7.872, -7.301, -16.968], [-3.535, -9.886, -16.922], [-5.749, -11.176, -16.925], [-5.798, -5.97, -16.9], [-3.533, -2.234, -15.647], [-7.924, -9.834, -15.477], [-12.257, -12.567, -15.429], [-3.485, -7.112, -15.396], [-8.082, -4.71, -15.375], [-9.309, -12.591, -14.936], [-4.995, -4.537, -14.883], [-9.35, -2.142, -14.848], [-5.044, -9.704, -14.825], [-9.405, -7.431, -14.845], [-6.411, -7.172, -14.401], [-10.804, -10.023, -14.388], [-6.525, -12.431, -14.418], [-6.414, -2.055, -14.4], [-2.636, -1.777, -13.199], [-2.071, -4.434, -13.119], [-4.352, -11.309, -13.026], [-8.666, -11.201, -12.981], [-8.208, -3.356, -12.927], [-4.428, -5.832, -12.897], [-8.595, -6.213, -12.887], [-10.87, -12.682, -12.664], [-11.03, -7.685, -12.547], [-6.543, -9.561, -12.497], [-8.853, -0.887, -12.163], [-5.579, -2.059, -11.436], [-6.459, -6.306, -11.153], [-10.703, -10.596, -11.026], [-2.907, -2.215, -10.524], [-2.189, -4.687, -10.1], [-6.342, -12.729, -10.038], [-6.486, -8.668, -9.976], [-6.572, -0.02, -9.898], [-10.809, -8.293, -9.907], [-6.502, -4.088, -9.834], [-8.76, -4.308, -8.49], [-8.561, -12.962, -8.473], [-4.301, -4.416, -8.417], [-8.604, -8.599, -8.375], [-4.348, -8.662, -8.404], [-0.112, -0.039, -8.306], [-8.634, -6.435, -6.869], [-8.646, -2.213, -6.843], [-4.327, -6.525, -6.844], [-4.3, -2.184, -6.896], [-8.644, -10.802, -6.898], [-4.306, -10.795, -6.852], [-6.478, -10.797, -5.344], [-6.478, -6.478, -5.344], [-10.797, -10.797, -5.344], [-2.16, -6.478, -5.344], [-2.16, -2.16, -5.344], [-6.478, -2.16, -5.344], [-6.478, -8.638, -3.818], [-6.478, -4.319, -3.818], [-10.797, -8.638, -3.818], [-2.16, -4.319, -3.818], [-2.16, 0.0, -3.818], [-6.478, 0.0, -3.818], [0.0, 0.0, -2.29], [-4.319, -8.638, -2.29], [-4.319, 0.0, -2.29], [-8.638, -8.638, -2.29], [-8.638, -4.319, -2.29], [-4.319, -4.319, -2.29], [-4.319, -10.797, -0.764], [-4.319, -6.478, -0.764], [-8.638, -10.797, -0.764], [-8.638, -6.478, -0.764], [-8.638, -2.16, -0.764], [-4.319, -2.16, -0.764], [-6.478, -2.16, 0.764], [-10.797, -10.797, 0.764], [-2.16, -2.16, 0.764], [-6.478, -10.797, 0.764], [-6.478, -6.478, 0.764], [-10.797, -6.478, 0.764], [-6.478, 0.0, 2.29], [-10.797, -8.638, 2.29], [-2.16, 0.0, 2.29], [-6.478, -8.638, 2.29], [-6.478, -4.319, 2.29], [-2.16, -4.319, 2.29], [-4.319, -4.319, 3.818], [-4.319, 0.0, 3.818], [-8.638, -4.319, 3.818], [0.0, 0.0, 3.818], [-4.319, -8.638, 3.818], [-8.638, -8.638, 3.818], [-4.319, -2.16, 5.344], [-8.638, -10.797, 5.344], [-8.638, -2.16, 5.344], [-4.319, -10.797, 5.344], [-4.319, -6.478, 5.344], [-8.638, -6.478, 5.344], [-2.128, -6.465, 6.971], [-2.149, -2.039, 6.828], [-6.486, -6.662, 6.864], [-6.498, -2.187, 6.854], [-10.808, -10.632, 6.917], [-6.486, -10.868, 6.902], [-6.851, 0.025, 8.252], [-6.482, -4.433, 8.257], [-5.386, -12.983, 8.477], [-1.538, -4.187, 8.428], [-10.772, -8.59, 8.652], [-4.13, 0.038, 8.736], [-6.442, -8.659, 8.724], [-4.046, -4.436, 9.214], [-2.273, -2.028, 9.899], [-6.586, -10.966, 9.965], [-4.122, -8.627, 10.498], [-8.832, -8.708, 10.563], [-6.905, -4.491, 10.843], [-6.669, -0.132, 10.878], [-4.626, -2.258, 11.01], [-9.025, -6.118, 11.32], [-4.468, -5.984, 11.39], [-4.484, -11.341, 11.417], [-8.705, -11.648, 11.432], [-9.0, -1.981, 11.635], [-6.704, -7.439, 12.639], [-2.332, -4.707, 12.623], [-6.579, -12.875, 12.719], [-11.004, -10.118, 12.756], [-6.595, -2.342, 12.897], [-8.092, -9.84, 13.028], [-3.778, -7.695, 13.108], [-3.618, -2.328, 13.224], [-12.417, -12.906, 13.242], [-8.104, -4.743, 13.266], [-5.274, -10.088, 13.784], [-9.569, -7.438, 13.775], [-9.477, -12.673, 13.853], [-5.18, -4.956, 13.863], [-0.86, -2.359, 14.231], [-7.366, -11.393, 15.182], [-3.055, -6.208, 15.215], [-11.671, -11.408, 15.273], [-5.262, -7.532, 15.317], [-9.575, -10.063, 15.295], [-5.215, -2.319, 15.297], [-7.356, -6.208, 15.262], [-7.369, -8.763, 15.382], [-5.258, -12.657, 15.432], [-3.042, -8.832, 15.393], [-9.582, -4.946, 15.423], [-3.032, -0.995, 15.504], [-3.054, -3.66, 15.478], [-7.335, -1.053, 15.518], [-7.324, -3.616, 15.54], [-5.21, -10.094, 16.904], [-9.528, -7.508, 16.905], [-5.203, -4.931, 16.952], [-0.894, -2.325, 17.168], [-9.516, -12.669, 16.936], [-12.411, -12.653, 17.568], [-8.095, -10.094, 17.49], [-3.772, -7.502, 17.503], [-8.094, -4.956, 17.576], [-3.782, -2.331, 17.588], [-10.96, -10.105, 18.13], [-6.643, -7.499, 18.135], [-2.329, -4.958, 18.171], [-6.607, -2.319, 18.198], [-6.651, -12.648, 18.173], [-6.592, -10.084, 19.69], [-10.909, -7.521, 19.689], [-6.588, -4.926, 19.729], [-2.282, -2.327, 19.736], [-10.908, -12.671, 19.72], [-4.495, -11.349, 19.74], [-8.806, -8.782, 19.653], [-4.487, -6.187, 19.713], [-8.809, -3.607, 19.73], [-4.494, -0.986, 19.739], [-4.488, -8.826, 19.658], [-8.807, -6.263, 19.753], [-4.495, -3.662, 19.746], [-8.809, -1.048, 19.725], [-8.804, -11.426, 19.713], [-10.949, -10.086, 21.261], [-6.629, -7.518, 21.267], [-2.326, -4.923, 21.284], [-6.646, -2.322, 21.303], [-6.64, -12.688, 21.283], [-12.403, -12.681, 21.885], [-8.082, -10.078, 21.873], [-3.764, -7.519, 21.871], [-8.092, -4.927, 21.893], [-3.768, -2.321, 21.897], [-5.209, -10.093, 22.478], [-9.524, -7.515, 22.484], [-5.218, -4.921, 22.495], [-0.898, -2.326, 22.482], [-9.531, -12.671, 22.485], [-11.682, -11.354, 24.035], [-7.351, -8.771, 24.077], [-3.039, -6.181, 24.03], [-7.36, -3.601, 24.066], [-3.047, -0.992, 24.06], [-3.033, -8.835, 24.057], [-7.356, -6.25, 24.04], [-3.038, -3.653, 24.052], [-7.357, -1.056, 24.05], [-7.352, -11.421, 24.039], [-9.571, -10.09, 24.077], [-5.252, -7.514, 24.066], [-9.585, -4.928, 24.06], [-5.26, -2.325, 24.049], [-5.265, -12.684, 24.048], [-5.213, -10.098, 25.607], [-9.529, -7.495, 25.612], [-5.194, -4.935, 25.608], [-0.914, -2.323, 25.587], [-9.511, -12.66, 25.593], [-12.407, -12.701, 26.191], [-8.059, -10.091, 26.244], [-3.755, -7.498, 26.224], [-8.075, -4.929, 26.214], [-3.753, -2.334, 26.226], [-10.958, -10.097, 26.821], [-6.659, -7.492, 26.87], [-2.319, -4.93, 26.865], [-6.634, -2.316, 26.724], [-6.642, -12.675, 26.858]]}}], "notes_on_the_results": {"notes": ["in cell 1 the two interfaces together are rich in the semiconductor's anions, as the search could choose among a face's endings and add atoms; a real contact with fewer to draw on could have another barrier", "the chemical potentials given are in the middle of the range that the two crystals allow; the search could add or remove atoms at those, as if from a reservoir, and the interface energy includes what that gained; had the two crystals been their only source, with pure elements left over, the same cells would give about 1.1 J/m², or less if those elements reacted in turn", "at electron barriers under 0.11 eV the Fermi level is inside r²SCAN's own conduction band, whose electrons may hold the barrier up", "in its cell the two crystals have mixed, so the interface isn't abrupt: the barrier there is that of the mixed layer found, and not of the contact's own crystal and face, and the interface energy includes the heat of that reaction, as far as this thin cell and short search let it go"]}, "run_times": ["structure search with the learned potential PET-MAD (241 atoms): 1,047 s on 16 vCPUs (AMD EPYC).", "r²SCAN relaxation in our DFT code (241 atoms): 253 s on 60 vCPUs (AMD EPYC).", "r²SCAN single point in our DFT code (241 atoms): 1,022 s on 60 vCPUs (AMD EPYC)."]}